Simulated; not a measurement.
{"formula": "K2Sr(SO4)2", "space_group": "R-3m", "property": "relaxed structure and formation energy", "method": {"name": "r²SCAN", "program": "dft", "known_error": "On oxides and halides in our tests, it missed measured formation enthalpies by 0.07 eV per atom and volumes by 1% on average. Its competing phases and elements may have used any of our builds. Put on one zero, their energies agreed within 0.13 meV per atom in nine of ten, but about one magnetic run in fifty ended in another state."}, "notes": ["A learned potential took the relaxation's first steps, and DFT finished it. No distortion of lower symmetry was looked for, except any that an order of spins or orbitals brings, so the crystal may be unstable against one.", "The hull is built from a list of measured and predicted phases of these elements, in the same method. Most of those were relaxed by a learned potential and then loosely by DFT, which in a few left the potential's cell as it was.", "A label such as O1 counts that element's sites, in the structure's order.", "Our list of phases has no other structure of this formula, so none was compared.", "The gap in r²SCAN is typically 20 to 30% too narrow, by our tests."], "values": {"formation_energy_eV_per_atom": -2.231, "energy_above_hull_meV_per_atom": 0, "cohesive_energy_eV_per_atom": 4.7, "band_gap_eV": 6.83, "gap_is_direct": true, "least_direct_gap_eV": 6.83, "density_g_per_cm3": 3.32, "volume_Å3_per_atom": 13.77, "magnetic_order": "none", "dimensions_of_bonding": 3, "is_polar": false, "nearest_neighbours_Å": {"S–O": 1.48, "Sr–O": 2.6, "K–O": 2.71}, "neighbours": {"K": "10 O (1 at 2.71, 6 at 2.86 and 3 at 2.87 Å)", "Sr": "12 O (6 at 2.60 and 6 at 3.15 Å)", "S": "4 O (1 at 1.48 and 3 at 1.49 Å)", "O1": "1 S at 1.48 Å, 1 K at 2.71 Å and 3 Sr at 3.15 Å", "O2": "1 S at 1.49 Å, 1 Sr at 2.60 Å and 3 K (2 at 2.86 and 1 at 2.87 Å)"}, "shortest_distances_of_other_pairs_Å": {"Sr–S": 3.46, "K–K": 3.46}, "lowest_mixture_of_other_formulas": [{"formula": "K2SO4", "space_group": "Pnma", "share_of_atoms": 0.538, "formation_energy_eV_per_atom": -2.047, "structure_is_from": "the Materials Project"}, {"formula": "SrSO4", "space_group": "P2_1/c", "share_of_atoms": 0.462, "formation_energy_eV_per_atom": -2.424, "structure_is_by_analogy": true}], "energy_above_that_mixture_meV_per_atom": -10}, "measured": ["Measured: density 3.32 g/cm³ (kalistrontite, X-ray density from cell).", "Measured: density 3.2 g/cm³ (kalistrontite)."], "structure": {"cell": {"a": 5.453, "c": 20.852}, "sites": [["K", "6c", 0, 0, 0.2012], ["Sr", "3a", 0, 0, 0], ["S", "6c", 0, 0, 0.4018], ["O", "6c", 0, 0, 0.3309], ["O", "18h", 0.1483, 0.8517, 0.5744]], "relaxed_in": "r²SCAN", "before_relaxation": {"source": "a calculated one, made by putting other elements into a structure from the Materials Project or the Crystallography Open Database and relaxing it with the learned potential PET-OMat", "space_group": "R-3m", "cell": {"a": 5.565, "c": 21.228}, "sites": [["K", "6c", 0, 0, 0.203], ["Sr", "3a", 0, 0, 0], ["S", "6c", 0, 0, 0.4006], ["O", "6c", 0, 0, 0.3306], ["O", "18h", 0.1466, 0.8534, 0.5758]]}}, "notes_on_the_results": {"notes": ["Through its 12 O, Sr shares edges with 6 Sr and 6 S. Through its 4 O, S shares edges with 3 Sr. That count leaves out K.", "The formation energy is relative to bcc K, fcc Sr (ferromagnetic in r²SCAN, unlike the real metal; the moments lower that metal by about 8 meV per Sr atom), orthorhombic S₈ and O₂ molecules.", "The SrSO₄ in the mixture lies 2 meV per atom below a measured form, which is in space group Pnma (COD 9004483).", "The relaxed crystal is itself among the listed phases, one from our own calculations.", "No moments survive from a start with parallel spins.", "The band gap is direct, at Γ."]}, "run_times": {"relaxation_and_ground_state": ["The learned potential PET-MAD, first guess at the structure, which DFT may not use (13 atoms): 11 s on 4 vCPUs (Intel Xeon).", "r²SCAN single point, 2 runs (13 atoms): 9 s (108 k-points, spin-polarised) and 10 s (245 k-points) on 4 vCPUs.", "r²SCAN relaxation (13 atoms, 108 k-points, 5 steps): 12 s on 4 vCPUs (Intel Xeon 6975P-C).", "r²SCAN single point with band energies, 2 runs (13 atoms, 108 k-points): 4 s (bands at 3 k-points) and 12 s (bands at 50 k-points) on 4 vCPUs (Intel Xeon 6975P-C).", "Together these used 3.9 vCPU-minutes."]}}